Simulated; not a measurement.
{"fragment": "Al", "formula": "Al", "covered_by": "Al*, 16 in the cell, or 10.9 a nm²", "face": "θ-CuAl₂(001)", "about": "Part of a network of reactions for the thermal atomic layer deposition of CuAl2 on itself. The slab was cut from the crystal at rev-vdW-DF2's lattice (a = 6.044, c = 4.870 Å), and is 7.1 Å thick, with its lowest 55% of atoms held and Al outermost. In rev-vdW-DF2 it had the lowest surface energy of 29 endings of 9 low-index faces that aren't polar, each in its smallest cell, at chemical potentials midway between those of the film's equilibria with its two neighbouring solids. In rev-vdW-DF2's tests of this slab with Cl, CO and an adatom, a finer k-mesh than the energies' moved an energy of adsorption by up to 0.07 eV (5.8%), a wider cell (where the site was the same) by 0.02 eV (1.8%), and more held layers by 0.10 eV (8.0%), where the percentages are of those energies' mean size. The film is taken to be this form of the crystal, though it may grow in another, or be amorphous.", "method": "Plane-wave PAW DFT in our DFT code. rev-vdW-DF2 made the structures and vibrations, from starts that learned potentials proposed, and r²SCAN+rVV10, optB88-vdW and RPBE are single points on those structures. optB88-vdW is close kin to rev-vdW-DF2, so their agreement shows little. RPBE has no dispersion, so it binds large fragments too weakly, to the slab and to each other. A star marks what is adsorbed. Energies are electronic, with no zero-point energy unless they say so. PET-MAD ran with D3 dispersion. The slab is Al64Cu24, with its lowest 48 atoms held, in a cell of 1.46 nm² by 22.5 Å, with a dipole correction. Its k-mesh is 3×3 for structures and 3×3 for energies, which are extrapolated from a Gaussian smearing of 0.2 eV. Each energy had a search for lower electronic states. rev-vdW-DF2's also tested for a magnet, and the other methods have spin only where it found one. In a bond or a structure the slab's atoms are marked (s) and the layer's (l), and z is from the slab's highest atom under the layer alone. Atoms count as bonded within 1.22 times the sum of their covalent radii plus 0.1 Å, and hollows of different stacking aren't told apart. Wavenumbers are with the slab held still, so by the reduced mass the stretch of a bond to one of its atoms is too low, by up to about half where that atom is much the lighter. The layer is held still too, so the stretch of a heavy atom's bond to one of its light atoms can be several times too low. The layer serves as the surface. Its atoms stay near their places in the lowest arrangement found in which all touch the slab, and none of the slab's moves by over about 1.8 Å. Each energy is taken against that layer alone. Whatever the equation names is added to the whole layer. Whether such a layer would form, or last at a process's temperature, isn't tested here.", "the_layer_alone_in_rev-vdW-DF2": {"copies_by_their_bonds": {"Al to 4 Al and 1 Cu": 8, "Al to 2 Al": 4, "Al to 1 Al": 2, "Al to 3 Al": 2}, "contacts_of_bonding_length_between_copies": {"Al–Al": 25}}, "known_errors": ["Against 9 binding energies of H, O and small molecules on Ru, Rh and Ir, derived from measurements, the mean absolute error was 0.33 eV (29% of the mean size) in rev-vdW-DF2, 0.49 (43%) in r²SCAN+rVV10, 0.33 (29%) in optB88-vdW and 0.29 (25%) in RPBE. In rev-vdW-DF2, all of them were too strong. RPBE's error is mostly that of NH₃ and two alkanes, which it binds too weakly or not at all. In rev-vdW-DF2, 7 differences between them of over 0.2 eV (0.61 on average) were 25% off, and 100% had the right sign. So rev-vdW-DF2 missed our pass mark (0.2 eV and 25%, with differences under 50% off and 85% right in sign). Trends between faces are barely tested. No measured case had a halogen, a precursor or a large ligand, or was on Mo or a compound.", "That check is of clean faces. Among spectators only two values were checked, water's binding among O on Ru and CO's barrier to burning among O on Rh (with 0.44 of a layer, against the measured 0.5), and the mean absolute error was 0.18 eV (20% of the mean size) in rev-vdW-DF2, 0.33 (37%) in r²SCAN+rVV10, 0.18 (21%) in optB88-vdW and 0.27 (30%) in RPBE. These are too few for a pass.", "A lower arrangement may exist. A fragment that is no step's reactant has seldom had such a start.", "Of 161 random states and tops on covered faces, a search twice as long from another seed found one lower by over 0.1 eV for 29 (18%), by 1.12 eV at most, and only a higher one for 25. It found one for 1 of the 2 that had none.", "In 14 random cases with no spin in the narrower cells, VASP's r²SCAN+rVV10 gave the saddles' heights over their two ends within 0.008 eV of this program's on average (1.0% of their mean size), and 0.04 eV at worst."], "search": "The learned potential PET-MAD relaxed 32 starts. Another learned potential relaxed the lowest again, with more starts. DFT relaxed 5 of the proposed structures.", "reaction": "Al(solid) → Al*", "its_energy_eV": {"covered": {"rev-vdW-DF2": -0.09, "r²SCAN+rVV10": 0.0, "optB88-vdW": -0.08, "RPBE": -0.04, "range": "0.09 eV, of values near zero (0.09 eV without RPBE)", "signs": "too near zero to tell"}, "clean": {"rev-vdW-DF2": 0.06, "r²SCAN+rVV10": 0.16, "optB88-vdW": 0.0, "RPBE": 0.04}}, "rise_from_the_clean_face_eV": {"rev-vdW-DF2": -0.15, "r²SCAN+rVV10": -0.16, "optB88-vdW": -0.08, "RPBE": -0.08, "range": "0.08 eV, 68% of their mean size (0.08 eV without RPBE)", "signs": "agree"}, "in_rev-vdW-DF2": {"bonded": "Al to 6 Al", "bonded_on_the_clean_face": "Al to 4 Al and 1 Cu", "bonds_to_the_slab_Å": {"Al1–Al(s)": [2.69, 2.73], "Al1–Al(l)": [2.84, 2.88, 2.92, 3.03]}, "bader_charge_e": 0.18, "work_function_eV": {"the_layer_alone": 4.33, "with_it": 4.37}, "wavenumbers_cm-1": "133 165 195", "structure_Å": "Al1 0.00 0.00 2.07; Al(s) -0.97 -0.94 -0.30; Al(s) 0.92 0.96 -0.26; Al(l) -0.07 -2.98 1.50; Al(l) -0.23 2.79 1.40; Al(l) -2.85 0.01 1.43; Al(l) 2.78 -0.20 1.51"}, "notes_on_the_results": {"doubts": ["In rev-vdW-DF2 1 of 5 starts of Al* didn't stay as they were. The lowest of those moved an atom of the surface by 2.2 Å, 0.19 eV above the given state."]}, "run_times": ["a search for a fragment's layers with the learned potential PET-MAD (116 atoms): 3,541 s on 16 vCPUs (AMD EPYC).", "anneals by molecular dynamics, and relaxations with a learned potential, and not DFT (104 atoms): 121 s on one shared H100.", "relaxations with a learned potential, and not DFT, 2 runs (104 to 105 atoms): 1 to 6 s each on one shared H100.", "rev-vdW-DF2 relaxation of a slab in our DFT code, 10 runs (104 to 105 atoms): 73 to 107 s each on 16 vCPUs (AMD EPYC, Intel Xeon).", "rev-vdW-DF2 single point on a slab in our DFT code, with a search for lower electronic states, 3 runs (104 to 105 atoms): 30 to 566 s each on 16 vCPUs (AMD EPYC, Intel Xeon).", "a search for a fragment's poses with the learned potential PET-MAD (105 atoms): 133 s on 16 vCPUs (Intel Xeon).", "r²SCAN+rVV10 single point on a slab in our DFT code, with a search for lower electronic states, 2 runs (104 to 105 atoms): 110 to 150 s each on 16 vCPUs (AMD EPYC).", "optB88-vdW single point on a slab in our DFT code, with a search for lower electronic states, 2 runs (104 to 105 atoms): 31 to 122 s each on 16 vCPUs (AMD EPYC, Intel Xeon).", "RPBE single point on a slab in our DFT code, with a search for lower electronic states, 2 runs (104 to 105 atoms): 23 to 36 s each on 16 vCPUs (AMD EPYC).", "rev-vdW-DF2 force constants of an adsorbate by finite differences in our DFT code (105 atoms): 106 s on 16 vCPUs (AMD EPYC)."]}